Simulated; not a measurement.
{"formula": "Fe3CrV4O16", "space_group": "C2", "property": "effective masses", "method": {"name": "r²SCAN+U without spin–orbit coupling or phonons, as the bare bands' conductivity masses, averaged over each edge's carriers at 300 K", "program": "The DFT code and BoltzTraP2 26.3.1"}, "notes": ["A carrier's mass is the harmonic mean over directions.", "The distance to the next band is the least at one k-point, among the states within 0.1 eV of the edge.", "The moments are held in their order, which a real crystal may have lost at 300 K. Another order, even of nearly the same energy, can halve or double a heavy mass.", "Values are capped at 50 mₑ. A heavier mass is only rough, and the interpolation's noise can make it far too light.", "These masses can depend strongly on the U, and with the same U two codes differed by a quarter in one of our tests. Real carriers in such a crystal may hop as small polarons, which are left out.", "The remaining notes are on the crystal's structure and ground state.", "In our tests on oxides, the gap in r²SCAN with a U missed measured ones by 0.5 eV on average, and was about as often too wide as too narrow.", "r²SCAN+U can choose the wrong magnetic order, or give one to a crystal that really has none."], "caution": "Some of these results are doubtful; see the notes after them.", "structure": {"cell": {"a": 9.912, "b": 8.927, "c": 6.843, "beta": 107.3}, "sites": [["Fe", "2a", 0, 0, 0], ["Fe", "4c", 0.2068, 0.8084, 0.3663], ["Cr", "2a", 0, 0.6315, 0], ["V", "2b", 0, 0.0575, 0.5], ["V", "2b", 0, 0.5591, 0.5], ["V", "4c", 0.2279, 0.3148, 0.0971], ["O", "4c", 0.046, 0.6542, 0.2999], ["O", "4c", 0.0459, 0.9633, 0.2993], ["O", "4c", 0.1359, 0.4728, 0.0281], ["O", "4c", 0.1362, 0.1567, 0.0266], ["O", "4c", 0.1394, 0.8092, 0.0395], ["O", "4c", 0.1421, 0.161, 0.6092], ["O", "4c", 0.1421, 0.4559, 0.6103], ["O", "4c", 0.2009, 0.8123, 0.6446]], "relaxed_in": "r²SCAN+U (U = 2.5 eV on Fe, 1 eV on Cr and 1 eV on V)", "starting_structure": "a calculated one from the Materials Project"}, "values": {"electron_mass_mₑ": 9.9, "electron_masses_by_direction_mₑ": {"along b": 6.7, "at 14° from [10−1]": 6.7, "at 7° from [101]": "over 50"}, "electron_density_of_states_mass_mₑ": 10, "effective_density_of_conduction_states_at_300_K_per_cm3": 8.5e+20, "distance_to_the_next_conduction_band_of_its_spin_eV": 0.01, "hole_mass_mₑ": "over 50", "hole_masses_by_direction_mₑ": {"along b": "over 50", "at 20° from [101]": "over 50", "at 2° from [10−1]": "over 50"}, "hole_density_of_states_mass_mₑ": 22, "effective_density_of_valence_states_at_300_K_per_cm3": 2.7e+21, "distance_to_the_next_valence_band_of_its_spin_eV": 0.0}, "ground_state": {"method": "r²SCAN+U", "program": "dft", "energy_above_hull_meV_per_atom": 13, "magnetic_order": "antiferromagnetic"}, "notes_on_the_results": {"notes": ["Electrons: 6.66 mₑ along b, 6.67 at 14° from [10−1] and 400 at 7° from [101], with a harmonic mean of 9.91. Their density-of-states mass, with all bands and valleys, is 10.5 mₑ. At the edge's own wavevector, the next band of its spin lies 0.08 eV higher. Among the states within 0.1 eV of the edge, that vertical distance falls to about 0.01 eV.", "Holes: 52 mₑ along b, 73 at 20° from [101] and 160 at 2° from [10−1], with a harmonic mean of 77. Their density-of-states mass, with all bands and valleys, is 22.5 mₑ. At the edge's own wavevector, the next band of its spin lies 0.05 eV lower. Among the states within 0.1 eV of the edge, that vertical distance falls to zero.", "The magnetic cell is twice as large as the crystal's primitive cell. That folds the bands, so the next band can be the same one, brought from another wavevector.", "The remaining notes are on the crystal's structure and ground state.", "In rougher runs, whose k-points may differ, another magnetic order lies only 2.5 meV per Fe or Cr atom above the one that is given, and has a gap in r²SCAN+U that is about 0.3 eV narrower."], "on_the_method": {"known_error": "We have no test on magnets or on bands as narrow as its electrons' and holes', whose masses depend strongly on the functional and the U, and whose real carriers often hop as small polarons."}}, "run_times": {"this_property": ["r²SCAN+U single point with band energies, 7 runs (48 atoms, 72 k-points, spin-polarised): from 63 s (bands at 1 k-point) to 7.2 min (bands at 160 k-points) on 16 vCPUs (AMD EPYC), summing to 32 min.", "BoltzTraP2, band interpolation and Boltzmann transport (48 atoms, 28 bands, 201 irreducible k-points): 7 s on 4 vCPUs (AMD EPYC).", "Together these used 8.6 vCPU-hours."]}}